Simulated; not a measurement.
{"formula": "CuNpI6", "space_group": "C2/m", "property": "effective masses", "method": {"name": "r²SCAN+rVV10 without spin–orbit coupling or phonons, as the bare bands' conductivity masses, averaged over each edge's carriers at 300 K", "program": "The DFT code and BoltzTraP2 26.3.1", "known_error": "We have no test on magnets or on bands as narrow as its electrons', whose masses depend strongly on the functional, and whose real carriers often hop as small polarons."}, "notes": ["A carrier's mass is the harmonic mean over directions.", "The distance to the next band is the least at one k-point, among the states within 0.1 eV of the edge.", "The masses are averaged over magnetic domains.", "The moments are held in their order, which a real crystal may have lost at 300 K. Another order, even of nearly the same energy, can halve or double a heavy mass.", "In reality an actinide's 5f bands are much changed by spin–orbit coupling and by correlation, which are left out, so the figures for any edge that is made of them are only a rough guide.", "The remaining notes are on the crystal's structure and ground state.", "r²SCAN binds monovalent Cu in halides too weakly against divalent Cu and the metal, by 0.3 to 0.5 eV for each Cu atom in our tests against measurement. So it makes the real CuCl, CuBr and CuI unstable, and halides with less Cu too stable.", "A partly filled 5f shell has several states in r²SCAN, and a calculation can end in one that is up to 0.1 eV per atom above the lowest, with another gap and another ranking of the magnetic orders.", "The ground state's moments on neptunium are the spins alone, without the orbital moments that spin–orbit coupling brings. The real moments on neptunium, and their order, may be quite different, or they may vanish.", "r²SCAN puts the filled 5f levels of neptunium too high and the empty ones too low, so the real gap may be much wider than r²SCAN's, as it was by 1.5 to 2 eV in our tests of three dioxides.", "r²SCAN+rVV10 can choose the wrong magnetic order, or give one to a crystal that really has none."], "caution": "Some of these results are doubtful; see the notes after them.", "structure": {"cell": {"a": 7.392, "b": 12.157, "c": 7.429, "beta": 112.63}, "sites": [["Cu", "2a", 0, 0, 0], ["Np", "2d", 0, 0.5, 0.5], ["I", "4i", 0.2668, 0, 0.7405], ["I", "8j", 0.2163, 0.162, 0.2263]], "relaxed_in": "r²SCAN+rVV10", "starting_structure": "a guess, made by putting other elements into a known structure and scaling its cell"}, "values": {"electron_mass_mₑ": 3.6, "electron_masses_by_direction_mₑ": {"along [101]": 1.4, "along b": 17, "along [10−1]": 26}, "electron_mass_within_layers_mₑ": 2.6, "electron_density_of_states_mass_mₑ": 5.5, "effective_density_of_conduction_states_at_300_K_per_cm3": 3.3e+20, "distance_to_the_next_conduction_band_of_its_spin_eV": 0.49, "hole_mass_mₑ": 2.2, "hole_masses_by_direction_mₑ": {"at 2° from [101]": 0.91, "along b": 4.5, "at 2° from [10−1]": 17}, "hole_mass_within_layers_mₑ": 1.7, "hole_density_of_states_mass_mₑ": 4.7, "effective_density_of_valence_states_at_300_K_per_cm3": 2.6e+20, "distance_to_the_next_valence_band_of_its_spin_eV": 0.0}, "ground_state": {"method": "r²SCAN+rVV10", "program": "dft", "energy_above_hull_meV_per_atom": 56, "magnetic_order": "antiferromagnetic"}, "notes_on_the_results": {"notes": ["The gap of these bands, 0.44 eV, is well under HSE06's, 1.04, so their edges may be other states than the real ones, or have other shapes.", "The real crystal may be a metal, without these band edges.", "The magnetic cell is twice as large as the crystal's primitive cell. That folds the bands, so the next band can be the same one, brought from another wavevector.", "The remaining notes are on the crystal's structure and ground state.", "The ground state's band edges weren't searched for again with spin–orbit coupling, so its gap with that may be too wide."]}, "run_times": {"this_property": ["r²SCAN+rVV10 single point with band energies, 6 runs (16 atoms, 72 k-points, spin-polarised): from 3.3 min (bands at 46 k-points) to 14 min (bands at 320 k-points) on 16 vCPUs (Intel Xeon), summing to 49 min.", "BoltzTraP2, band interpolation and Boltzmann transport (16 atoms, 16 bands, 556 irreducible k-points): 7 s on 4 vCPUs (AMD EPYC).", "Together these used 13 vCPU-hours."]}}